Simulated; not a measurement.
{"material": "amorphous SiO₂/largely crystalline HfO₂ with an oxide layer of 75% Al and 25% Hg", "family": "dipole layers between amorphous silica and largely crystalline hafnia", "design": {"dopant": "Al", "codopant": "Hg", "share": 25}, "added_cations_1e14_per_cm2": {"Al": 5.44, "Hg": 1.81}, "method": "Learned potentials made this structure. NEP89 quenched the two films, and PET-MAD relaxed them, and then, with every mass set to 25 u, melted the middle of the stack at 5000 K, held it at 3200 K for 4.5 ps, cooled it to 1400 K in 9 ps and then to 100 K, and relaxed it. r²SCAN at 500 eV (PAW, Γ point, dipole correction) then relaxed it for up to 12 steps, towards 0.12 eV/Å. Atoms tagged 0 stayed where the potentials put them, and those tagged 2 moved as one body. The undoped stacks' and crystalline oxides' values were calculated beforehand in the DFT code, with the same PAW files. A threshold shift is the vacuum step of a blank, which is the same stack with a layer of HfO₂, less this stack's.", "check_against_measurements": "This method missed its check: for six elements, differences between mean shifts were 0.32 V off, where 0.25 was allowed and predicting no change gives 0.44. That supports a large change's direction, and not its size. The other quantities are unchecked. Measured with Al alone, in other stacks: +40 mV for each 10¹⁴/cm² (Suarez-Segovia et al., IEEE Electron Device Letters), and +0.12 V for 0.56 nm of its oxide (Zheng et al., IEEE Transactions on Electron Devices, 2022). No measured shift was compared for Hg.", "limits": "There is no silicon channel, gate metal or fixed charge, and the layer was put at the interface by hand. The potentials have no explicit long-range electrostatics. PET-MAD's energies favour large dipoles more than r²SCAN's do, so it probably exaggerates differences between layers. The slab's free faces can set its gap. The melt's height is fixed by an assumed volume for each oxide, which the added thickness mostly repeats.", "note": "This is one small glass. Its step scatters from glass to glass by 0.6 to 1.2 V, depending on the layer, so only the mean of many is a prediction. A state's shares are as the DFT code divides it among the atoms, and another division would give other shares.", "zero_of_the_shifts": "The blank only adds HfO₂ to HfO₂, which should shift nothing, yet its vacuum step lies 0.26 ± 0.05 V from that of the stack with no layer, for an unknown cause. So the zero of these shifts is unsure by about that much, and those from the blank were mostly more negative than the measured ones.", "threshold_shift_of_all_cells_V": {"mean": -0.363, "standard_error": 0.088, "cells": 101, "mean_from_the_stack_with_no_layer": -0.082}, "r2SCAN": {"vacuum_step_hafnia_less_silica_eV": -1.96, "slab_gap_eV": 1.027, "highest_filled_state_shares": {"Si": 0.02, "O": 0.96, "Hf": 0.0, "Al": 0.01, "Hg": 0.0}, "lowest_empty_state_shares": {"Si": 0.01, "O": 0.45, "Hf": 0.02, "Al": 0.01, "Hg": 0.52}, "threshold_shift_V": -0.442, "largest_force_left_eV_per_angstrom": 0.165, "dopants": {"Al": {"effective_coordination_number": 4.19, "oxygen_bond_angstrom": 1.798, "share_of_its_oxygens_on_Si": 0.3, "share_of_its_oxygens_on_Hf": 0.7}, "Hg": {"effective_coordination_number": 2.11, "oxygen_bond_angstrom": 2.14, "share_of_its_oxygens_on_Si": 0.25, "share_of_its_oxygens_on_Hf": 0.75}}, "Si_O_Si_bridges": 44, "oxygens_on_one_Si": 8, "O_O_bonds": 0}, "structure_from_the_learned_potentials": {"cell_angstrom": [10.5, 10.5, 28.0], "elements": "Si O O O O O Si Si Si O O Si O O O O Si O Si O O Si Si O O O Si O O Si O O Si Si O Si O Si O O Si Si Si O O O O O Si O O O O O O O O O Si O O O Si O Si O Si O O O Si O Hf Hf Hf O O O O O O O O O O O O Hf Hf Hf O O Hf Hf Hf O Hf Hf O Hf Hf O O O O O Hf O O O Hf Hf O Hf O O O Hf O Hf O O O O O O O O Hf O O O O O O Hf Hf Hf O Hf O O O O Al O O Al Al O Hg O O O Al Al O O O Al O O Hg", "tags": "1110001011101001010110000001010001111000110010010101001010110110100101012222112221122111111211222121212111221111211122122111122222122121222111221111111111111111111", "positions_angstrom": [[0.453, 5.03, 10.161], [9.423, 5.125, 9.511], [4.134, 10.195, 9.457], [1.648, 9.165, 5.397], [3.771, 7.743, 5.019], [7.476, 1.032, 5.66], [4.942, 2.176, 12.727], [8.667, 5.42, 8.073], [7.543, 3.13, 12.023], [4.347, 0.771, 13.211], [7.018, 3.357, 10.44], [5.131, 8.196, 5.806], [7.502, 9.631, 12.04], [7.151, 5.95, 7.953], [3.136, 3.356, 6.962], [6.768, 7.111, 11.79], [9.757, 3.975, 6.05], [7.136, 4.441, 12.803], [4.71, 3.02, 6.934], [4.562, 2.668, 11.184], [1.59, 4.463, 9.071], [0.182, 9.459, 6.013], [2.316, 7.725, 5.715], [6.136, 0.165, 7.682], [9.752, 8.157, 5.675], [8.655, 4.036, 7.239], [6.038, 0.501, 6.122], [2.179, 9.702, 11.189], [9.465, 2.635, 5.245], [0.171, 2.832, 12.395], [4.958, 1.707, 5.996], [1.26, 6.576, 5.296], [10.224, 6.617, 5.86], [3.58, 9.128, 10.559], [9.64, 8.18, 11.64], [5.704, 2.511, 9.999], [10.205, 10.464, 12.423], [5.891, 5.716, 6.964], [1.317, 1.88, 8.264], [0.708, 3.971, 6.768], [5.747, 10.259, 9.172], [10.479, 6.932, 12.276], [0.189, 0.71, 8.422], [9.818, 6.382, 7.432], [9.016, 9.061, 14.133], [0.458, 9.828, 7.589], [9.933, 0.17, 5.297], [6.261, 0.996, 10.046], [9.016, 1.282, 6.013], [1.274, 1.714, 11.846], [6.062, 6.858, 5.79], [0.082, 0.298, 9.94], [9.345, 1.273, 7.634], [4.539, 5.926, 7.856], [3.49, 7.724, 9.678], [2.402, 7.455, 7.325], [9.355, 5.9, 12.754], [9.585, 5.311, 5.122], [0.888, 0.231, 11.357], [0.472, 3.1, 13.951], [4.741, 8.423, 7.377], [4.796, 8.891, 11.665], [9.036, 9.364, 12.56], [5.104, 2.772, 8.478], [6.437, 8.594, 11.338], [5.697, 9.625, 5.299], [1.774, 3.389, 7.833], [0.535, 4.017, 11.387], [5.662, 4.224, 6.364], [4.981, 4.154, 16.783], [3.788, 7.325, 8.132], [6.472, 8.912, 9.721], [4.38, 4.499, 22.541], [7.881, 9.751, 22.56], [6.13, 1.834, 21.445], [7.88, 0.719, 21.167], [1.033, 0.305, 18.242], [6.057, 4.531, 19.141], [6.132, 8.457, 22.929], [4.382, 3.246, 20.956], [7.884, 8.501, 20.974], [9.548, 9.813, 18.91], [0.845, 7.367, 13.584], [6.128, 5.646, 22.974], [6.127, 0.4, 22.981], [5.668, 1.427, 15.553], [6.241, 2.015, 19.273], [2.481, 6.273, 17.45], [4.468, 8.453, 18.878], [6.119, 5.808, 17.64], [7.267, 7.534, 17.271], [4.38, 0.718, 21.159], [7.854, 8.219, 15.449], [0.854, 3.684, 18.843], [4.38, 9.753, 22.556], [0.88, 0.72, 21.16], [0.88, 4.5, 22.547], [7.971, 3.507, 18.88], [4.383, 8.498, 20.973], [6.385, 0.937, 17.45], [7.879, 4.499, 22.545], [0.672, 5.472, 17.776], [2.63, 0.403, 22.977], [9.577, 4.628, 19.312], [6.024, 9.781, 18.66], [2.86, 4.609, 18.565], [2.632, 7.089, 21.454], [9.627, 3.207, 22.92], [7.979, 2.162, 17.323], [2.554, 2.264, 19.369], [4.336, 3.229, 18.821], [0.981, 8.907, 18.81], [9.633, 8.459, 22.93], [7.866, 8.711, 18.781], [8.006, 10.08, 16.972], [6.055, 9.205, 14.825], [7.881, 5.974, 21.161], [9.63, 1.837, 21.449], [4.431, 7.055, 17.37], [9.632, 7.09, 21.455], [2.632, 5.648, 22.974], [2.051, 5.99, 15.538], [3.555, 10.018, 15.684], [9.516, 7.33, 19.117], [4.37, 1.622, 17.584], [2.632, 3.207, 22.912], [0.876, 3.247, 20.963], [9.632, 0.402, 22.981], [2.63, 1.836, 21.443], [7.88, 3.247, 20.96], [2.722, 2.446, 15.838], [9.63, 5.647, 22.975], [0.882, 5.972, 21.16], [2.57, 7.379, 19.334], [0.881, 8.498, 20.973], [9.74, 0.928, 17.506], [0.88, 9.754, 22.556], [6.131, 7.09, 21.453], [6.129, 3.205, 22.914], [2.609, 0.613, 16.96], [9.647, 2.082, 19.309], [0.274, 2.884, 17.094], [4.382, 5.972, 21.156], [2.63, 8.46, 22.927], [7.637, 6.057, 12.929], [9.072, 2.587, 12.119], [3.069, 9.74, 18.497], [9.501, 6.041, 17.809], [0.691, 7.167, 15.341], [6.166, 7.217, 19.394], [3.57, 5.36, 13.865], [4.446, 3.287, 13.88], [1.311, 8.031, 17.007], [6.563, 2.006, 12.689], [0.971, 2.466, 15.468], [4.906, 0.035, 14.689], [0.834, 6.417, 10.936], [7.139, 6.67, 14.518], [9.584, 7.028, 16.135], [4.483, 2.83, 15.662], [0.617, 0.77, 15.885], [7.994, 5.065, 17.457], [4.842, 7.554, 14.114]]}, "structure_after_r2SCAN": {"cell_angstrom": [10.5, 10.5, 28.0], "elements": "Si O O O O O Si Si Si O O Si O O O O Si O Si O O Si Si O O O Si O O Si O O Si Si O Si O Si O O Si Si Si O O O O O Si O O O O O O O O O Si O O O Si O Si O Si O O O Si O Hf Hf Hf O O O O O O O O O O O O Hf Hf Hf O O Hf Hf Hf O Hf Hf O Hf Hf O O O O O Hf O O O Hf Hf O Hf O O O Hf O Hf O O O O O O O O Hf O O O O O O Hf Hf Hf O Hf O O O O Al O O Al Al O Hg O O O Al Al O O O Al O O Hg", "tags": "1110001011101001010110000001010001111000110010010101001010110110100101012222112221122111111211222121212111221111211122122111122222122121222111221111111111111111111", "positions_angstrom": [[0.424, 4.952, 10.103], [9.392, 5.099, 9.512], [4.063, 10.14, 9.478], [1.648, 9.165, 5.397], [3.771, 7.743, 5.019], [7.476, 1.032, 5.66], [4.867, 2.002, 12.556], [8.667, 5.42, 8.073], [7.495, 2.964, 11.997], [4.212, 0.602, 12.947], [7.042, 3.231, 10.419], [5.131, 8.196, 5.806], [7.382, 9.509, 11.926], [7.151, 5.95, 7.953], [3.136, 3.356, 6.962], [6.628, 6.969, 11.736], [9.757, 3.975, 6.05], [7.085, 4.26, 12.796], [4.71, 3.02, 6.934], [4.529, 2.624, 11.082], [1.604, 4.455, 9.066], [0.182, 9.459, 6.013], [2.316, 7.725, 5.715], [6.136, 0.165, 7.682], [9.752, 8.157, 5.675], [8.655, 4.036, 7.239], [6.038, 0.501, 6.122], [2.091, 9.59, 11.184], [9.465, 2.635, 5.245], [0.103, 2.734, 12.326], [4.958, 1.707, 5.996], [1.26, 6.576, 5.296], [10.224, 6.617, 5.86], [3.495, 9.052, 10.55], [9.514, 8.066, 11.4], [5.71, 2.435, 9.94], [10.104, 10.295, 12.372], [5.891, 5.716, 6.964], [1.317, 1.88, 8.264], [0.708, 3.971, 6.768], [5.671, 10.19, 9.13], [10.355, 6.872, 12.133], [0.189, 0.71, 8.422], [9.818, 6.382, 7.432], [8.861, 8.75, 13.918], [0.458, 9.828, 7.589], [9.933, 0.17, 5.297], [6.199, 0.898, 10.041], [9.016, 1.282, 6.013], [1.211, 1.576, 11.932], [6.062, 6.858, 5.79], [0.052, 0.304, 9.943], [9.345, 1.273, 7.634], [4.539, 5.926, 7.856], [3.443, 7.66, 9.68], [2.402, 7.455, 7.325], [9.233, 5.866, 12.688], [9.585, 5.311, 5.122], [0.817, 0.123, 11.359], [0.456, 3.144, 13.853], [4.741, 8.423, 7.377], [4.684, 8.721, 11.686], [8.921, 9.208, 12.382], [5.104, 2.772, 8.478], [6.311, 8.459, 11.271], [5.697, 9.625, 5.299], [1.774, 3.389, 7.833], [0.447, 3.861, 11.267], [5.662, 4.224, 6.364], [4.758, 3.909, 16.515], [3.788, 7.325, 8.132], [6.323, 8.795, 9.669], [4.196, 4.156, 22.222], [7.696, 9.409, 22.24], [5.946, 1.492, 21.125], [7.696, 0.377, 20.848], [0.827, -0.039, 17.95], [5.903, 4.22, 18.83], [5.947, 8.114, 22.609], [4.197, 2.903, 20.637], [7.7, 8.158, 20.655], [9.318, 9.53, 18.632], [0.726, 7.381, 13.402], [5.944, 5.303, 22.654], [5.942, 0.058, 22.661], [5.544, 1.128, 15.256], [6.035, 1.695, 18.946], [2.323, 5.994, 17.232], [4.301, 8.162, 18.573], [5.97, 5.506, 17.34], [7.146, 7.212, 17.02], [4.196, 0.376, 20.84], [7.668, 8.073, 15.275], [0.691, 3.387, 18.554], [4.195, 9.41, 22.237], [0.695, 0.377, 20.841], [0.696, 4.158, 22.227], [7.811, 3.203, 18.575], [4.198, 8.156, 20.653], [6.218, 0.622, 17.156], [7.694, 4.156, 22.225], [0.524, 5.13, 17.298], [2.446, 0.06, 22.658], [9.432, 4.359, 18.948], [5.861, 9.454, 18.319], [2.672, 4.348, 18.345], [2.447, 6.746, 21.134], [9.442, 2.864, 22.6], [7.798, 1.836, 17.03], [2.381, 1.93, 18.986], [4.164, 2.948, 18.544], [0.721, 8.584, 18.542], [9.449, 8.116, 22.61], [7.689, 8.378, 18.54], [7.842, 9.754, 16.62], [5.859, 8.949, 14.604], [7.696, 5.632, 20.842], [9.445, 1.495, 21.129], [4.262, 6.768, 17.038], [9.447, 6.747, 21.135], [2.448, 5.305, 22.655], [2.035, 5.971, 15.149], [3.35, 9.802, 15.374], [9.41, 7.034, 18.766], [4.218, 1.395, 17.212], [2.447, 2.864, 22.593], [0.691, 2.904, 20.643], [9.447, 0.059, 22.662], [2.446, 1.493, 21.123], [7.695, 2.904, 20.64], [2.543, 2.222, 15.586], [9.446, 5.304, 22.655], [0.697, 5.629, 20.841], [2.372, 7.07, 18.992], [0.696, 8.155, 20.653], [9.564, 0.63, 17.217], [0.696, 9.411, 22.236], [5.946, 6.747, 21.133], [5.945, 2.862, 22.594], [2.416, 0.33, 16.729], [9.468, 1.787, 18.998], [0.081, 2.561, 16.842], [4.197, 5.629, 20.836], [2.446, 8.117, 22.607], [7.506, 5.893, 12.832], [9.016, 2.415, 12.148], [2.921, 9.457, 18.191], [9.342, 5.714, 17.463], [0.495, 7.078, 15.104], [5.969, 6.898, 19.074], [2.965, 4.582, 14.023], [4.339, 3.087, 13.748], [1.134, 7.747, 16.711], [6.483, 1.842, 12.623], [0.801, 2.2, 15.253], [4.721, -0.222, 14.393], [0.809, 6.301, 10.923], [6.762, 6.413, 14.408], [9.387, 6.782, 15.827], [4.338, 2.463, 15.537], [0.44, 0.501, 15.579], [7.826, 4.741, 17.125], [4.695, 7.166, 14.002]]}, "run_times": ["melt and quench of 2 cells with the learned potential PET-MAD, 64 runs (163 atoms): 2,232 to 5,127 s each on 4 vCPUs (AMD EPYC, Intel Xeon).", "r²SCAN relaxation, 123 runs (163 atoms): 96 to 1,731 s each on 16 vCPUs (AMD EPYC, Intel Xeon).", "HSE06 single point, 3 runs (163 atoms): 412 to 767 s each on 16 vCPUs (AMD EPYC, Intel Xeon)."]}